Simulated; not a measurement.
{"formula": "K3NaNp2S6", "space_group": "C2/m", "property": "band gap", "method": {"name": "HSE06, without phonons or spin–orbit coupling", "program": "dft", "known_error": "We have no test on such magnets, and in our tests on four magnetic dioxides of actinides HSE06 missed the measured gap by 0.3 eV on average."}, "notes": ["Whether the gap is direct is judged in the zone of the magnetic cell, which is twice as large as the crystal's primitive cell and folds its bands.", "Spin–orbit coupling, which is left out, splits a partly filled f shell, and may change this gap markedly.", "The remaining notes are on the crystal's structure and ground state.", "A partly filled 5f shell has several states in r²SCAN, and a calculation can end in one that is up to 0.1 eV per atom above the lowest, with another gap and another ranking of the magnetic orders.", "The ground state's moments on neptunium are the spins alone, without the orbital moments that spin–orbit coupling brings. The real moments on neptunium, and their order, may be quite different, or they may vanish.", "r²SCAN puts the filled 5f levels of neptunium too high and the empty ones too low, so the real gap may be much wider than r²SCAN's.", "r²SCAN+rVV10 can choose the wrong magnetic order, or give one to a crystal that really has none."], "caution": "Some of these results are doubtful; see the notes after them.", "structure": {"cell": {"a": 7.074, "b": 12.248, "c": 7.592, "beta": 107.99}, "sites": [["K", "2a", 0, 0, 0], ["K", "4g", 0, 0.3431, 0], ["Na", "2d", 0, 0.5, 0.5], ["Np", "4h", 0, 0.1675, 0.5], ["S", "4i", 0.2115, 0, 0.7021], ["S", "8j", 0.2481, 0.3209, 0.7065]], "relaxed_in": "r²SCAN+rVV10", "starting_structure": "a calculated one from the Alexandria database"}, "values": {"band_gap_eV": 2.6, "gap_type": "direct", "least_direct_gap_eV": 2.6, "band_gap_with_spin_orbit_eV": null}, "ground_state": {"method": "r²SCAN+rVV10", "program": "dft", "energy_above_hull_meV_per_atom": 0, "band_gap_eV": 1.17, "band_gap_with_spin_orbit_eV": 1.0, "magnetic_order": "antiferromagnetic", "kind_of_order_is_decided_in_this_method": false}, "notes_on_the_results": {"notes": ["HSE06's state is the lower of two that were found with the d or f orbitals filled differently, by 18 meV per atom.", "HSE06 with spin–orbit coupling isn't set up here for magnets. The change that the coupling makes in r²SCAN+rVV10 would leave a gap of 2.43 eV, but what it does to this partly filled shell there needn't hold in HSE06.", "The remaining notes are on the crystal's structure and ground state.", "A run with spin–orbit coupling can settle in several states, so it was started both afresh and from the saved density of a run without the coupling. The start from the density gives the values with the coupling, since it ended 119 meV per Np atom below the fresh start, which had a gap of 0.76 eV. These starts can't rule out a still lower state. Each run that read the density was on the DFT code, and its time includes a repeat of the run that saved it.", "The magnetic order is undecided, since the states that were compared may fill their orbitals differently."]}, "run_times": {"this_property": ["HSE06 single point with band energies (24 atoms, 12 k-points, bands at 3 k-points, spin-polarised): 19 min on 16 vCPUs (Intel Xeon).", "HSE06 single point with band energies (24 atoms, 12 k-points, bands at 3 k-points, spin-polarised): 4.8 min on 32 vCPUs (Intel Xeon).", "PBEsol+U single point, 2 runs (24 atoms, 4 k-points, spin-polarised): 18 to 42 s each on 4 vCPUs (Intel Xeon).", "PBEsol+U search for the lowest filling of the orbitals (24 atoms, 4 k-points, spin-polarised, light settings): 8.0 min on 4 vCPUs (Intel Xeon).", "Together these used 8.2 vCPU-hours."]}}